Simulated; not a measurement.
{"formula": "KNaSnBr6", "space_group": "P-31c", "property": "relaxed structure and formation energy", "method": {"name": "r²SCAN+rVV10", "program": "dft"}, "notes": ["A learned potential took the relaxation's first steps, and DFT finished it. No distortion of lower symmetry was looked for, except any that an order of spins or orbitals brings, so the crystal may be unstable against one.", "The values with spin–orbit coupling rest on a further run, with no atom moved. All the others leave it out.", "The hull is built from a list of measured and predicted phases of these elements, in the same method. Most of those were relaxed by a learned potential and then loosely by DFT, which in a few left the potential's cell as it was.", "The formation energy is relative to bcc K, bcc Na, grey Sn and solid Br₂.", "Our list of phases has no other structure of this formula, so none was compared.", "The gap of a halide in r²SCAN+rVV10 is typically 25 to 35% too narrow, by our tests."], "structure": {"cell": {"a": 7.266, "c": 13.295}, "sites": [["K", "2b", 0, 0, 0], ["Na", "2c", "1/3", "2/3", 0.25], ["Sn", "2d", "2/3", "1/3", 0.25], ["Br", "12i", 0.0309, 0.3834, 0.6346]], "relaxed_in": "r²SCAN+rVV10", "before_relaxation": {"source": "a calculated one from the Alexandria database", "space_group": "P-31c", "cell": {"a": 7.464, "c": 13.845}, "sites": [["K", "2b", 0, 0, 0], ["Na", "2c", "1/3", "2/3", 0.25], ["Sn", "2d", "2/3", "1/3", 0.25], ["Br", "12i", 0.0345, 0.3865, 0.6382]]}}, "values": {"formation_energy_eV_per_atom": -1.251, "energy_above_hull_meV_per_atom": 43, "cohesive_energy_eV_per_atom": 2.85, "band_gap_eV": 2.42, "gap_is_direct": false, "least_direct_gap_eV": 2.45, "density_g_per_cm3": 3.61, "volume_Å3_per_atom": 33.77, "magnetic_order": "none", "formation_energy_with_spin_orbit_eV_per_atom": -1.248, "band_gap_with_spin_orbit_eV": 2.36, "least_direct_gap_with_spin_orbit_eV": 2.36, "dimensions_of_bonding": 3, "is_polar": false, "nearest_neighbours_Å": {"Sn–Br": 2.63, "Na–Br": 2.92, "K–Br": 3.22}, "neighbours": {"K": "6 Br at 3.22 Å [KBr₆ octahedron]", "Na": "6 Br at 2.92 Å [NaBr₆ octahedron, angles 77 to 95°]", "Sn": "6 Br at 2.63 Å [SnBr₆ octahedron, angles 87 to 95°]", "Br": "1 Sn at 2.63 Å, 1 Na at 2.92 Å and 1 K at 3.22 Å"}, "lowest_mixture_of_other_formulas": [{"formula": "K2SnBr6", "space_group": "P2_1/c", "share_of_atoms": 0.5, "formation_energy_eV_per_atom": -1.362, "structure_is_from": "the Materials Project"}, {"formula": "Na2SnBr6", "space_group": "P2_1/c", "share_of_atoms": 0.5, "formation_energy_eV_per_atom": -1.226, "structure_is_by_analogy": true}], "energy_above_that_mixture_meV_per_atom": 43}, "notes_on_the_results": {"notes": ["Through its 6 Br, Na shares edges with 3 Sn. Through its 6 Br, Sn shares edges with 3 Na. That count leaves out K.", "No moments survive from a start with parallel spins.", "The band gap is indirect, from M to Γ. The least direct gap lies at Γ."], "on_the_method": {"known_error": "On compounds with a large volume per atom in our tests, it missed measured formation enthalpies by 0.06 eV per atom and volumes by 1.7% on average. Its competing phases and elements may have used any of our builds. Put on one zero, their energies agreed within 0.13 meV per atom in nine of ten, but about one magnetic run in fifty ended in another state."}}, "run_times": {"relaxation_and_ground_state": ["The learned potential PET-MAD, first guess at the structure, which DFT may not use (18 atoms): 7 s on 4 vCPUs (AMD EPYC).", "r²SCAN+rVV10 single point, 2 runs (18 atoms): 7 s (75 k-points) and 14 s (32 k-points, spin-polarised) on 16 vCPUs (Intel Xeon).", "r²SCAN+rVV10 single point (18 atoms, 12 k-points): 11 s on 4 vCPUs (Intel Xeon).", "r²SCAN+rVV10 relaxation (18 atoms, 32 k-points, 6 steps): 20 s on 16 vCPUs (Intel Xeon).", "r²SCAN+rVV10 single point with band energies, 2 runs (18 atoms, 32 k-points): 8 s (bands at 9 k-points) and 14 s (bands at 25 k-points) on 16 vCPUs (Intel Xeon).", "r²SCAN+rVV10+SOC single point with band energies (18 atoms, 12 k-points, bands at 8 k-points): 13 s on 16 vCPUs (Intel Xeon).", "Together these used 21 vCPU-minutes."]}}